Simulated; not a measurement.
{"series": "X• + H₂ → X–H + H (X is the site's own atom), at the dangling bond that H111 leaves in a stack of SiO₂ on Si(001) (model 3), and in stacks of the same bonding, by the stack's biaxial strain", "what_changes": "the stack's biaxial strain", "about": "These values are gathered from the members' own records, and the series may have further members that aren't given here. A pair of members is compared in the methods that have both. The methods disagree on it if two put it in opposite orders, each by more than any stated margin, and it's otherwise too close to tell if one is within that margin. Signs are counted likewise. A percentage is null where the mean size is within the margin. Agreement between methods doesn't show that they're right.", "quantities": [{"quantity": "the barrier from the start, in eV", "methods_and_checks": [{"for": ["-1.5%: a dangling bond on Si, backed by two Si and one O, with Si"], "about": "Plane-wave PAW DFT, with waves that fade out about a cutoff of 510 eV and end at 561, the one k-point (¼, ¼, ¼) and 0.01 eV of Gaussian smearing. A learned potential proposed each route, and r²SCAN and HSE06 each relaxed its ends and its elastic band, unless a member's note says otherwise. The other hybrids are single points on HSE06's path, and the other functionals on r²SCAN's. Each member has its own lowest route, so the partner atoms can differ, as well as what the series changes. A route has a start and an end. Each is this route's own local minimum, with the reactants or the products side by side, and their lowest form can lie well under it. A site alone was relaxed once from the clean stack's structure, with no search for lower forms. Against 10 measured activation energies of H₂'s reaction with dangling bonds and of the H's loss, with zero-point terms, HSE06 was 0.35 eV off on average (16% of their size). That missed our marks, but beat predicting no change between like cases. The others' mean misses were: HISS 0.36 eV (17%), r²SCAN 0.39 eV (18%). At the Si and Ge of a channel, its barriers counted from H₂ in the gas were on average 0.33 eV too low (21%), and its energies to free an H atom 0.48 eV too high (18%). Some of the measured barriers count from H₂ dissolved in the oxide, which could move that first error by 0.1 eV (6%) either way. Those are all in Si, SiGe, SiC or SiO₂, and no other material's, passivant's or step's energy was checked. On SiO₂ on squeezed Si(001): The disorder of so small a cell leaves a built-in field of about 0.5 V/nm in the film, in HSE06, which shifts its levels with depth."}, {"for": ["0%: a dangling bond on Si, backed by two Si and one O, with Si"], "about": "Plane-wave PAW DFT, with waves that fade out about a cutoff of 510 eV and end at 561, the one k-point (¼, ¼, ¼) and 0.01 eV of Gaussian smearing. A learned potential proposed each route, and r²SCAN and HSE06 each relaxed its ends and its elastic band, unless a member's note says otherwise. The other hybrids are single points on HSE06's path, and the other functionals on r²SCAN's. Each member has its own lowest route, so the partner atoms can differ, as well as what the series changes. A route has a start and an end. Each is this route's own local minimum, with the reactants or the products side by side, and their lowest form can lie well under it. A site alone was relaxed once from the clean stack's structure, with no search for lower forms. Against 10 measured activation energies of H₂'s reaction with dangling bonds and of the H's loss, with zero-point terms, HSE06 was 0.35 eV off on average (16% of their size). That missed our marks, but beat predicting no change between like cases. The others' mean misses were: HISS 0.36 eV (17%), r²SCAN 0.39 eV (18%). At the Si and Ge of a channel, its barriers counted from H₂ in the gas were on average 0.33 eV too low (21%), and its energies to free an H atom 0.48 eV too high (18%). Some of the measured barriers count from H₂ dissolved in the oxide, which could move that first error by 0.1 eV (6%) either way. Those are all in Si, SiGe, SiC or SiO₂, and no other material's, passivant's or step's energy was checked. On SiO₂ on Si(001) (model 3): The disorder of so small a cell leaves a built-in field of about 0.5 V/nm in the film, in HSE06, which shifts its levels with depth."}, {"for": ["+1.5%: a dangling bond on Si, backed by two Si and one O, with Si"], "about": "Plane-wave PAW DFT, with waves that fade out about a cutoff of 510 eV and end at 561, the one k-point (¼, ¼, ¼) and 0.01 eV of Gaussian smearing. A learned potential proposed each route, and r²SCAN and HSE06 each relaxed its ends and its elastic band, unless a member's note says otherwise. The other hybrids are single points on HSE06's path, and the other functionals on r²SCAN's. Each member has its own lowest route, so the partner atoms can differ, as well as what the series changes. A route has a start and an end. Each is this route's own local minimum, with the reactants or the products side by side, and their lowest form can lie well under it. A site alone was relaxed once from the clean stack's structure, with no search for lower forms. Against 10 measured activation energies of H₂'s reaction with dangling bonds and of the H's loss, with zero-point terms, HSE06 was 0.35 eV off on average (16% of their size). That missed our marks, but beat predicting no change between like cases. The others' mean misses were: HISS 0.36 eV (17%), r²SCAN 0.39 eV (18%). At the Si and Ge of a channel, its barriers counted from H₂ in the gas were on average 0.33 eV too low (21%), and its energies to free an H atom 0.48 eV too high (18%). Some of the measured barriers count from H₂ dissolved in the oxide, which could move that first error by 0.1 eV (6%) either way. Those are all in Si, SiGe, SiC or SiO₂, and no other material's, passivant's or step's energy was checked. On SiO₂ on stretched Si(001): The disorder of so small a cell leaves a built-in field of about 0.5 V/nm in the film, in HSE06, which shifts its levels with depth."}], "members": [{"member": "-1.5%: a dangling bond on Si, backed by two Si and one O, with Si", "note": "In HSE06 and r²SCAN the H that is given off ends bonded to Si12, and not as a free atom.", "HSE06": 0.43, "HISS": 0.58, "LC-ωPBE": 0.71, "r²SCAN": 0.38, "r²SCAN+rVV10": 0.39, "RPBE": 0.32}, {"member": "0%: a dangling bond on Si, backed by two Si and one O, with Si", "note": "In HSE06 and r²SCAN the H that is given off ends bonded to Si12, and not as a free atom.", "HSE06": 0.47, "HISS": 0.62, "LC-ωPBE": 0.76, "r²SCAN": 0.43, "r²SCAN+rVV10": 0.43, "RPBE": 0.36}, {"member": "+1.5%: a dangling bond on Si, backed by two Si and one O, with Si", "note": "In HSE06 and r²SCAN the H that is given off ends bonded to Si12, and not as a free atom.", "HSE06": 0.52, "HISS": 0.67, "LC-ωPBE": 0.81, "r²SCAN": 0.47, "r²SCAN+rVV10": 0.47, "RPBE": 0.4}], "agreement": {"margin": 0.05, "all methods": {"on_each_member's_sign": {"agree": 3, "disagree": 0}, "on_each_pair's_order": {"agree": 1, "disagree": 0, "too_close_to_tell": 2}}, "HISS against HSE06": {"on_each_member's_sign": {"agree": 3, "disagree": 0}, "on_each_pair's_order": {"agree": 1, "disagree": 0, "too_close_to_tell": 2}, "mean_difference": 0.15, "mean_absolute_difference_as_percent_of_the_mean_size": 31.7, "mean_absolute_difference_in_changes_between_members_as_percent_of_their_mean_size": 0.0}, "LC-ωPBE against HSE06": {"on_each_member's_sign": {"agree": 3, "disagree": 0}, "on_each_pair's_order": {"agree": 1, "disagree": 0, "too_close_to_tell": 2}, "mean_difference": 0.287, "mean_absolute_difference_as_percent_of_the_mean_size": 60.6, "mean_absolute_difference_in_changes_between_members_as_percent_of_their_mean_size": 11.1}, "r²SCAN against HSE06": {"on_each_member's_sign": {"agree": 3, "disagree": 0}, "on_each_pair's_order": {"agree": 1, "disagree": 0, "too_close_to_tell": 2}, "mean_difference": -0.0467, "mean_absolute_difference_as_percent_of_the_mean_size": 9.9, "mean_absolute_difference_in_changes_between_members_as_percent_of_their_mean_size": 11.1}, "r²SCAN+rVV10 against HSE06": {"on_each_member's_sign": {"agree": 3, "disagree": 0}, "on_each_pair's_order": {"agree": 1, "disagree": 0, "too_close_to_tell": 2}, "mean_difference": -0.0433, "mean_absolute_difference_as_percent_of_the_mean_size": 9.2, "mean_absolute_difference_in_changes_between_members_as_percent_of_their_mean_size": 11.1}, "RPBE against HSE06": {"on_each_member's_sign": {"agree": 3, "disagree": 0}, "on_each_pair's_order": {"agree": 1, "disagree": 0, "too_close_to_tell": 2}, "mean_difference": -0.113, "mean_absolute_difference_as_percent_of_the_mean_size": 23.9, "mean_absolute_difference_in_changes_between_members_as_percent_of_their_mean_size": 11.1}}}, {"quantity": "the reverse barrier, in eV", "methods_and_checks": [{"for": ["-1.5%: a dangling bond on Si, backed by two Si and one O, with Si"], "about": "Plane-wave PAW DFT, with waves that fade out about a cutoff of 510 eV and end at 561, the one k-point (¼, ¼, ¼) and 0.01 eV of Gaussian smearing. A learned potential proposed each route, and r²SCAN and HSE06 each relaxed its ends and its elastic band, unless a member's note says otherwise. The other hybrids are single points on HSE06's path, and the other functionals on r²SCAN's. Each member has its own lowest route, so the partner atoms can differ, as well as what the series changes. A route has a start and an end. Each is this route's own local minimum, with the reactants or the products side by side, and their lowest form can lie well under it. A site alone was relaxed once from the clean stack's structure, with no search for lower forms. Against 10 measured activation energies of H₂'s reaction with dangling bonds and of the H's loss, with zero-point terms, HSE06 was 0.35 eV off on average (16% of their size). That missed our marks, but beat predicting no change between like cases. The others' mean misses were: HISS 0.36 eV (17%), r²SCAN 0.39 eV (18%). At the Si and Ge of a channel, its barriers counted from H₂ in the gas were on average 0.33 eV too low (21%), and its energies to free an H atom 0.48 eV too high (18%). Some of the measured barriers count from H₂ dissolved in the oxide, which could move that first error by 0.1 eV (6%) either way. Those are all in Si, SiGe, SiC or SiO₂, and no other material's, passivant's or step's energy was checked. On SiO₂ on squeezed Si(001): The disorder of so small a cell leaves a built-in field of about 0.5 V/nm in the film, in HSE06, which shifts its levels with depth."}, {"for": ["0%: a dangling bond on Si, backed by two Si and one O, with Si"], "about": "Plane-wave PAW DFT, with waves that fade out about a cutoff of 510 eV and end at 561, the one k-point (¼, ¼, ¼) and 0.01 eV of Gaussian smearing. A learned potential proposed each route, and r²SCAN and HSE06 each relaxed its ends and its elastic band, unless a member's note says otherwise. The other hybrids are single points on HSE06's path, and the other functionals on r²SCAN's. Each member has its own lowest route, so the partner atoms can differ, as well as what the series changes. A route has a start and an end. Each is this route's own local minimum, with the reactants or the products side by side, and their lowest form can lie well under it. A site alone was relaxed once from the clean stack's structure, with no search for lower forms. Against 10 measured activation energies of H₂'s reaction with dangling bonds and of the H's loss, with zero-point terms, HSE06 was 0.35 eV off on average (16% of their size). That missed our marks, but beat predicting no change between like cases. The others' mean misses were: HISS 0.36 eV (17%), r²SCAN 0.39 eV (18%). At the Si and Ge of a channel, its barriers counted from H₂ in the gas were on average 0.33 eV too low (21%), and its energies to free an H atom 0.48 eV too high (18%). Some of the measured barriers count from H₂ dissolved in the oxide, which could move that first error by 0.1 eV (6%) either way. Those are all in Si, SiGe, SiC or SiO₂, and no other material's, passivant's or step's energy was checked. On SiO₂ on Si(001) (model 3): The disorder of so small a cell leaves a built-in field of about 0.5 V/nm in the film, in HSE06, which shifts its levels with depth."}, {"for": ["+1.5%: a dangling bond on Si, backed by two Si and one O, with Si"], "about": "Plane-wave PAW DFT, with waves that fade out about a cutoff of 510 eV and end at 561, the one k-point (¼, ¼, ¼) and 0.01 eV of Gaussian smearing. A learned potential proposed each route, and r²SCAN and HSE06 each relaxed its ends and its elastic band, unless a member's note says otherwise. The other hybrids are single points on HSE06's path, and the other functionals on r²SCAN's. Each member has its own lowest route, so the partner atoms can differ, as well as what the series changes. A route has a start and an end. Each is this route's own local minimum, with the reactants or the products side by side, and their lowest form can lie well under it. A site alone was relaxed once from the clean stack's structure, with no search for lower forms. Against 10 measured activation energies of H₂'s reaction with dangling bonds and of the H's loss, with zero-point terms, HSE06 was 0.35 eV off on average (16% of their size). That missed our marks, but beat predicting no change between like cases. The others' mean misses were: HISS 0.36 eV (17%), r²SCAN 0.39 eV (18%). At the Si and Ge of a channel, its barriers counted from H₂ in the gas were on average 0.33 eV too low (21%), and its energies to free an H atom 0.48 eV too high (18%). Some of the measured barriers count from H₂ dissolved in the oxide, which could move that first error by 0.1 eV (6%) either way. Those are all in Si, SiGe, SiC or SiO₂, and no other material's, passivant's or step's energy was checked. On SiO₂ on stretched Si(001): The disorder of so small a cell leaves a built-in field of about 0.5 V/nm in the film, in HSE06, which shifts its levels with depth."}], "members": [{"member": "-1.5%: a dangling bond on Si, backed by two Si and one O, with Si", "note": "In HSE06 and r²SCAN the H that is given off ends bonded to Si12, and not as a free atom.", "HSE06": 0.41, "HISS": 0.53, "LC-ωPBE": 0.63, "r²SCAN": 0.41, "r²SCAN+rVV10": 0.41, "RPBE": 0.34}, {"member": "0%: a dangling bond on Si, backed by two Si and one O, with Si", "note": "In HSE06 and r²SCAN the H that is given off ends bonded to Si12, and not as a free atom.", "HSE06": 0.49, "HISS": 0.63, "LC-ωPBE": 0.75, "r²SCAN": 0.48, "r²SCAN+rVV10": 0.48}, {"member": "+1.5%: a dangling bond on Si, backed by two Si and one O, with Si", "note": "In HSE06 and r²SCAN the H that is given off ends bonded to Si12, and not as a free atom.", "r²SCAN": 0.56, "r²SCAN+rVV10": 0.56, "RPBE": 0.46}], "agreement": {"margin": 0.05, "all methods": {"on_each_member's_sign": {"agree": 3, "disagree": 0}, "on_each_pair's_order": {"agree": 3, "disagree": 0}}, "r²SCAN+rVV10 against r²SCAN": {"on_each_member's_sign": {"agree": 3, "disagree": 0}, "on_each_pair's_order": {"agree": 3, "disagree": 0}, "mean_difference": 0.0, "mean_absolute_difference_as_percent_of_the_mean_size": 0.0, "mean_absolute_difference_in_changes_between_members_as_percent_of_their_mean_size": 0.0}, "HSE06 against r²SCAN": {"on_each_member's_sign": {"agree": 2, "disagree": 0}, "on_each_pair's_order": {"agree": 1, "disagree": 0}, "mean_difference": 0.005, "mean_absolute_difference_as_percent_of_the_mean_size": 1.1, "mean_absolute_difference_in_changes_between_members_as_percent_of_their_mean_size": 14.3}, "HISS against r²SCAN": {"on_each_member's_sign": {"agree": 2, "disagree": 0}, "on_each_pair's_order": {"agree": 1, "disagree": 0}, "mean_difference": 0.135, "mean_absolute_difference_as_percent_of_the_mean_size": 30.3, "mean_absolute_difference_in_changes_between_members_as_percent_of_their_mean_size": 42.9}, "LC-ωPBE against r²SCAN": {"on_each_member's_sign": {"agree": 2, "disagree": 0}, "on_each_pair's_order": {"agree": 1, "disagree": 0}, "mean_difference": 0.245, "mean_absolute_difference_as_percent_of_the_mean_size": 55.1, "mean_absolute_difference_in_changes_between_members_as_percent_of_their_mean_size": 71.4}, "RPBE against r²SCAN": {"on_each_member's_sign": {"agree": 2, "disagree": 0}, "on_each_pair's_order": {"agree": 1, "disagree": 0}, "mean_difference": -0.085, "mean_absolute_difference_as_percent_of_the_mean_size": 17.5, "mean_absolute_difference_in_changes_between_members_as_percent_of_their_mean_size": 20.0}}}, {"quantity": "the reaction energy, in eV", "methods_and_checks": [{"for": ["-1.5%: a dangling bond on Si, backed by two Si and one O, with Si"], "about": "Plane-wave PAW DFT, with waves that fade out about a cutoff of 510 eV and end at 561, the one k-point (¼, ¼, ¼) and 0.01 eV of Gaussian smearing. A learned potential proposed each route, and r²SCAN and HSE06 each relaxed its ends and its elastic band, unless a member's note says otherwise. The other hybrids are single points on HSE06's path, and the other functionals on r²SCAN's. Each member has its own lowest route, so the partner atoms can differ, as well as what the series changes. A route has a start and an end. Each is this route's own local minimum, with the reactants or the products side by side, and their lowest form can lie well under it. A site alone was relaxed once from the clean stack's structure, with no search for lower forms. Against 10 measured activation energies of H₂'s reaction with dangling bonds and of the H's loss, with zero-point terms, HSE06 was 0.35 eV off on average (16% of their size). That missed our marks, but beat predicting no change between like cases. The others' mean misses were: HISS 0.36 eV (17%), r²SCAN 0.39 eV (18%). At the Si and Ge of a channel, its barriers counted from H₂ in the gas were on average 0.33 eV too low (21%), and its energies to free an H atom 0.48 eV too high (18%). Some of the measured barriers count from H₂ dissolved in the oxide, which could move that first error by 0.1 eV (6%) either way. Those are all in Si, SiGe, SiC or SiO₂, and no other material's, passivant's or step's energy was checked. On SiO₂ on squeezed Si(001): The disorder of so small a cell leaves a built-in field of about 0.5 V/nm in the film, in HSE06, which shifts its levels with depth."}, {"for": ["0%: a dangling bond on Si, backed by two Si and one O, with Si"], "about": "Plane-wave PAW DFT, with waves that fade out about a cutoff of 510 eV and end at 561, the one k-point (¼, ¼, ¼) and 0.01 eV of Gaussian smearing. A learned potential proposed each route, and r²SCAN and HSE06 each relaxed its ends and its elastic band, unless a member's note says otherwise. The other hybrids are single points on HSE06's path, and the other functionals on r²SCAN's. Each member has its own lowest route, so the partner atoms can differ, as well as what the series changes. A route has a start and an end. Each is this route's own local minimum, with the reactants or the products side by side, and their lowest form can lie well under it. A site alone was relaxed once from the clean stack's structure, with no search for lower forms. Against 10 measured activation energies of H₂'s reaction with dangling bonds and of the H's loss, with zero-point terms, HSE06 was 0.35 eV off on average (16% of their size). That missed our marks, but beat predicting no change between like cases. The others' mean misses were: HISS 0.36 eV (17%), r²SCAN 0.39 eV (18%). At the Si and Ge of a channel, its barriers counted from H₂ in the gas were on average 0.33 eV too low (21%), and its energies to free an H atom 0.48 eV too high (18%). Some of the measured barriers count from H₂ dissolved in the oxide, which could move that first error by 0.1 eV (6%) either way. Those are all in Si, SiGe, SiC or SiO₂, and no other material's, passivant's or step's energy was checked. On SiO₂ on Si(001) (model 3): The disorder of so small a cell leaves a built-in field of about 0.5 V/nm in the film, in HSE06, which shifts its levels with depth."}, {"for": ["+1.5%: a dangling bond on Si, backed by two Si and one O, with Si"], "about": "Plane-wave PAW DFT, with waves that fade out about a cutoff of 510 eV and end at 561, the one k-point (¼, ¼, ¼) and 0.01 eV of Gaussian smearing. A learned potential proposed each route, and r²SCAN and HSE06 each relaxed its ends and its elastic band, unless a member's note says otherwise. The other hybrids are single points on HSE06's path, and the other functionals on r²SCAN's. Each member has its own lowest route, so the partner atoms can differ, as well as what the series changes. A route has a start and an end. Each is this route's own local minimum, with the reactants or the products side by side, and their lowest form can lie well under it. A site alone was relaxed once from the clean stack's structure, with no search for lower forms. Against 10 measured activation energies of H₂'s reaction with dangling bonds and of the H's loss, with zero-point terms, HSE06 was 0.35 eV off on average (16% of their size). That missed our marks, but beat predicting no change between like cases. The others' mean misses were: HISS 0.36 eV (17%), r²SCAN 0.39 eV (18%). At the Si and Ge of a channel, its barriers counted from H₂ in the gas were on average 0.33 eV too low (21%), and its energies to free an H atom 0.48 eV too high (18%). Some of the measured barriers count from H₂ dissolved in the oxide, which could move that first error by 0.1 eV (6%) either way. Those are all in Si, SiGe, SiC or SiO₂, and no other material's, passivant's or step's energy was checked. On SiO₂ on stretched Si(001): The disorder of so small a cell leaves a built-in field of about 0.5 V/nm in the film, in HSE06, which shifts its levels with depth."}], "members": [{"member": "-1.5%: a dangling bond on Si, backed by two Si and one O, with Si", "note": "In HSE06 and r²SCAN the H that is given off ends bonded to Si12, and not as a free atom.", "HSE06": 0.01, "HISS": 0.04, "LC-ωPBE": 0.08, "r²SCAN": -0.02, "r²SCAN+rVV10": -0.02, "RPBE": -0.03}, {"member": "0%: a dangling bond on Si, backed by two Si and one O, with Si", "note": "In HSE06 and r²SCAN the H that is given off ends bonded to Si12, and not as a free atom.", "HSE06": -0.01, "HISS": -0.01, "LC-ωPBE": 0.0, "r²SCAN": -0.05, "r²SCAN+rVV10": -0.05}, {"member": "+1.5%: a dangling bond on Si, backed by two Si and one O, with Si", "note": "In HSE06 and r²SCAN the H that is given off ends bonded to Si12, and not as a free atom.", "r²SCAN": -0.09, "r²SCAN+rVV10": -0.09, "RPBE": -0.06}], "agreement": {"margin": 0.05, "all methods": {"on_each_member's_sign": {"agree": 1, "disagree": 0, "too_close_to_tell": 2}, "on_each_pair's_order": {"agree": 0, "disagree": 0, "too_close_to_tell": 3}}, "r²SCAN+rVV10 against r²SCAN": {"on_each_member's_sign": {"agree": 1, "disagree": 0, "too_close_to_tell": 2}, "on_each_pair's_order": {"agree": 1, "disagree": 0, "too_close_to_tell": 2}, "mean_difference": 0.0, "mean_absolute_difference_as_percent_of_the_mean_size": 0.0, "mean_absolute_difference_in_changes_between_members_as_percent_of_their_mean_size": null}, "HSE06 against r²SCAN": {"on_each_member's_sign": {"agree": 0, "disagree": 0, "too_close_to_tell": 2}, "on_each_pair's_order": {"agree": 0, "disagree": 0, "too_close_to_tell": 1}, "mean_difference": 0.035, "mean_absolute_difference_as_percent_of_the_mean_size": null, "mean_absolute_difference_in_changes_between_members_as_percent_of_their_mean_size": null}, "HISS against r²SCAN": {"on_each_member's_sign": {"agree": 0, "disagree": 0, "too_close_to_tell": 2}, "on_each_pair's_order": {"agree": 0, "disagree": 0, "too_close_to_tell": 1}, "mean_difference": 0.05, "mean_absolute_difference_as_percent_of_the_mean_size": null, "mean_absolute_difference_in_changes_between_members_as_percent_of_their_mean_size": null}, "LC-ωPBE against r²SCAN": {"on_each_member's_sign": {"agree": 0, "disagree": 0, "too_close_to_tell": 2}, "on_each_pair's_order": {"agree": 0, "disagree": 0, "too_close_to_tell": 1}, "mean_difference": 0.075, "mean_absolute_difference_as_percent_of_the_mean_size": null, "mean_absolute_difference_in_changes_between_members_as_percent_of_their_mean_size": null}, "RPBE against r²SCAN": {"on_each_member's_sign": {"agree": 1, "disagree": 0, "too_close_to_tell": 1}, "on_each_pair's_order": {"agree": 0, "disagree": 0, "too_close_to_tell": 1}, "mean_difference": 0.01, "mean_absolute_difference_as_percent_of_the_mean_size": 36.4, "mean_absolute_difference_in_changes_between_members_as_percent_of_their_mean_size": 57.1}}}, {"quantity": "the top's height over the separated reactants, with the site neutral, any molecule in the gas and any carrier at the band edge of the material that each member names, in eV", "methods_and_checks": [{"for": ["-1.5%: a dangling bond on Si, backed by two Si and one O, with Si"], "about": "Plane-wave PAW DFT, with waves that fade out about a cutoff of 510 eV and end at 561, the one k-point (¼, ¼, ¼) and 0.01 eV of Gaussian smearing. A learned potential proposed each route, and r²SCAN and HSE06 each relaxed its ends and its elastic band, unless a member's note says otherwise. The other hybrids are single points on HSE06's path, and the other functionals on r²SCAN's. Each member has its own lowest route, so the partner atoms can differ, as well as what the series changes. A route has a start and an end. Each is this route's own local minimum, with the reactants or the products side by side, and their lowest form can lie well under it. A site alone was relaxed once from the clean stack's structure, with no search for lower forms. Against 10 measured activation energies of H₂'s reaction with dangling bonds and of the H's loss, with zero-point terms, HSE06 was 0.35 eV off on average (16% of their size). That missed our marks, but beat predicting no change between like cases. The others' mean misses were: HISS 0.36 eV (17%), r²SCAN 0.39 eV (18%). At the Si and Ge of a channel, its barriers counted from H₂ in the gas were on average 0.33 eV too low (21%), and its energies to free an H atom 0.48 eV too high (18%). Some of the measured barriers count from H₂ dissolved in the oxide, which could move that first error by 0.1 eV (6%) either way. Those are all in Si, SiGe, SiC or SiO₂, and no other material's, passivant's or step's energy was checked. On SiO₂ on squeezed Si(001): The disorder of so small a cell leaves a built-in field of about 0.5 V/nm in the film, in HSE06, which shifts its levels with depth."}, {"for": ["0%: a dangling bond on Si, backed by two Si and one O, with Si"], "about": "Plane-wave PAW DFT, with waves that fade out about a cutoff of 510 eV and end at 561, the one k-point (¼, ¼, ¼) and 0.01 eV of Gaussian smearing. A learned potential proposed each route, and r²SCAN and HSE06 each relaxed its ends and its elastic band, unless a member's note says otherwise. The other hybrids are single points on HSE06's path, and the other functionals on r²SCAN's. Each member has its own lowest route, so the partner atoms can differ, as well as what the series changes. A route has a start and an end. Each is this route's own local minimum, with the reactants or the products side by side, and their lowest form can lie well under it. A site alone was relaxed once from the clean stack's structure, with no search for lower forms. Against 10 measured activation energies of H₂'s reaction with dangling bonds and of the H's loss, with zero-point terms, HSE06 was 0.35 eV off on average (16% of their size). That missed our marks, but beat predicting no change between like cases. The others' mean misses were: HISS 0.36 eV (17%), r²SCAN 0.39 eV (18%). At the Si and Ge of a channel, its barriers counted from H₂ in the gas were on average 0.33 eV too low (21%), and its energies to free an H atom 0.48 eV too high (18%). Some of the measured barriers count from H₂ dissolved in the oxide, which could move that first error by 0.1 eV (6%) either way. Those are all in Si, SiGe, SiC or SiO₂, and no other material's, passivant's or step's energy was checked. On SiO₂ on Si(001) (model 3): The disorder of so small a cell leaves a built-in field of about 0.5 V/nm in the film, in HSE06, which shifts its levels with depth."}, {"for": ["+1.5%: a dangling bond on Si, backed by two Si and one O, with Si"], "about": "Plane-wave PAW DFT, with waves that fade out about a cutoff of 510 eV and end at 561, the one k-point (¼, ¼, ¼) and 0.01 eV of Gaussian smearing. A learned potential proposed each route, and r²SCAN and HSE06 each relaxed its ends and its elastic band, unless a member's note says otherwise. The other hybrids are single points on HSE06's path, and the other functionals on r²SCAN's. Each member has its own lowest route, so the partner atoms can differ, as well as what the series changes. A route has a start and an end. Each is this route's own local minimum, with the reactants or the products side by side, and their lowest form can lie well under it. A site alone was relaxed once from the clean stack's structure, with no search for lower forms. Against 10 measured activation energies of H₂'s reaction with dangling bonds and of the H's loss, with zero-point terms, HSE06 was 0.35 eV off on average (16% of their size). That missed our marks, but beat predicting no change between like cases. The others' mean misses were: HISS 0.36 eV (17%), r²SCAN 0.39 eV (18%). At the Si and Ge of a channel, its barriers counted from H₂ in the gas were on average 0.33 eV too low (21%), and its energies to free an H atom 0.48 eV too high (18%). Some of the measured barriers count from H₂ dissolved in the oxide, which could move that first error by 0.1 eV (6%) either way. Those are all in Si, SiGe, SiC or SiO₂, and no other material's, passivant's or step's energy was checked. On SiO₂ on stretched Si(001): The disorder of so small a cell leaves a built-in field of about 0.5 V/nm in the film, in HSE06, which shifts its levels with depth."}], "members": [{"member": "-1.5%: a dangling bond on Si, backed by two Si and one O, with Si", "note": "In HSE06 and r²SCAN the H that is given off ends bonded to Si12, and not as a free atom.", "HSE06": 1.06, "HISS": 1.18, "LC-ωPBE": 1.32, "r²SCAN": 0.94, "r²SCAN+rVV10": 0.84, "RPBE": 1.2}, {"member": "0%: a dangling bond on Si, backed by two Si and one O, with Si", "note": "In HSE06 and r²SCAN the H that is given off ends bonded to Si12, and not as a free atom.", "HSE06": 1.07, "HISS": 1.18, "LC-ωPBE": 1.33, "r²SCAN": 0.95, "r²SCAN+rVV10": 0.85, "RPBE": 1.21}, {"member": "+1.5%: a dangling bond on Si, backed by two Si and one O, with Si", "note": "In HSE06 and r²SCAN the H that is given off ends bonded to Si12, and not as a free atom.", "HSE06": 1.08, "HISS": 1.2, "LC-ωPBE": 1.35, "r²SCAN": 0.96, "r²SCAN+rVV10": 0.87, "RPBE": 1.23}], "agreement": {"margin": 0.05, "all methods": {"on_each_member's_sign": {"agree": 3, "disagree": 0}, "on_each_pair's_order": {"agree": 0, "disagree": 0, "too_close_to_tell": 3}}, "HISS against HSE06": {"on_each_member's_sign": {"agree": 3, "disagree": 0}, "on_each_pair's_order": {"agree": 0, "disagree": 0, "too_close_to_tell": 3}, "mean_difference": 0.117, "mean_absolute_difference_as_percent_of_the_mean_size": 10.9, "mean_absolute_difference_in_changes_between_members_as_percent_of_their_mean_size": null}, "LC-ωPBE against HSE06": {"on_each_member's_sign": {"agree": 3, "disagree": 0}, "on_each_pair's_order": {"agree": 0, "disagree": 0, "too_close_to_tell": 3}, "mean_difference": 0.263, "mean_absolute_difference_as_percent_of_the_mean_size": 24.6, "mean_absolute_difference_in_changes_between_members_as_percent_of_their_mean_size": null}, "r²SCAN against HSE06": {"on_each_member's_sign": {"agree": 3, "disagree": 0}, "on_each_pair's_order": {"agree": 0, "disagree": 0, "too_close_to_tell": 3}, "mean_difference": -0.12, "mean_absolute_difference_as_percent_of_the_mean_size": 11.2, "mean_absolute_difference_in_changes_between_members_as_percent_of_their_mean_size": null}, "r²SCAN+rVV10 against HSE06": {"on_each_member's_sign": {"agree": 3, "disagree": 0}, "on_each_pair's_order": {"agree": 0, "disagree": 0, "too_close_to_tell": 3}, "mean_difference": -0.217, "mean_absolute_difference_as_percent_of_the_mean_size": 20.2, "mean_absolute_difference_in_changes_between_members_as_percent_of_their_mean_size": null}, "RPBE against HSE06": {"on_each_member's_sign": {"agree": 3, "disagree": 0}, "on_each_pair's_order": {"agree": 0, "disagree": 0, "too_close_to_tell": 3}, "mean_difference": 0.143, "mean_absolute_difference_as_percent_of_the_mean_size": 13.4, "mean_absolute_difference_in_changes_between_members_as_percent_of_their_mean_size": null}}}, {"quantity": "the reaction energy between the separated reactants and products, in eV", "methods_and_checks": [{"for": ["-1.5%: a dangling bond on Si, backed by two Si and one O, with Si"], "about": "Plane-wave PAW DFT, with waves that fade out about a cutoff of 510 eV and end at 561, the one k-point (¼, ¼, ¼) and 0.01 eV of Gaussian smearing. A learned potential proposed each route, and r²SCAN and HSE06 each relaxed its ends and its elastic band, unless a member's note says otherwise. The other hybrids are single points on HSE06's path, and the other functionals on r²SCAN's. Each member has its own lowest route, so the partner atoms can differ, as well as what the series changes. A route has a start and an end. Each is this route's own local minimum, with the reactants or the products side by side, and their lowest form can lie well under it. A site alone was relaxed once from the clean stack's structure, with no search for lower forms. Against 10 measured activation energies of H₂'s reaction with dangling bonds and of the H's loss, with zero-point terms, HSE06 was 0.35 eV off on average (16% of their size). That missed our marks, but beat predicting no change between like cases. The others' mean misses were: HISS 0.36 eV (17%), r²SCAN 0.39 eV (18%). At the Si and Ge of a channel, its barriers counted from H₂ in the gas were on average 0.33 eV too low (21%), and its energies to free an H atom 0.48 eV too high (18%). Some of the measured barriers count from H₂ dissolved in the oxide, which could move that first error by 0.1 eV (6%) either way. Those are all in Si, SiGe, SiC or SiO₂, and no other material's, passivant's or step's energy was checked. On SiO₂ on squeezed Si(001): The disorder of so small a cell leaves a built-in field of about 0.5 V/nm in the film, in HSE06, which shifts its levels with depth."}, {"for": ["0%: a dangling bond on Si, backed by two Si and one O, with Si"], "about": "Plane-wave PAW DFT, with waves that fade out about a cutoff of 510 eV and end at 561, the one k-point (¼, ¼, ¼) and 0.01 eV of Gaussian smearing. A learned potential proposed each route, and r²SCAN and HSE06 each relaxed its ends and its elastic band, unless a member's note says otherwise. The other hybrids are single points on HSE06's path, and the other functionals on r²SCAN's. Each member has its own lowest route, so the partner atoms can differ, as well as what the series changes. A route has a start and an end. Each is this route's own local minimum, with the reactants or the products side by side, and their lowest form can lie well under it. A site alone was relaxed once from the clean stack's structure, with no search for lower forms. Against 10 measured activation energies of H₂'s reaction with dangling bonds and of the H's loss, with zero-point terms, HSE06 was 0.35 eV off on average (16% of their size). That missed our marks, but beat predicting no change between like cases. The others' mean misses were: HISS 0.36 eV (17%), r²SCAN 0.39 eV (18%). At the Si and Ge of a channel, its barriers counted from H₂ in the gas were on average 0.33 eV too low (21%), and its energies to free an H atom 0.48 eV too high (18%). Some of the measured barriers count from H₂ dissolved in the oxide, which could move that first error by 0.1 eV (6%) either way. Those are all in Si, SiGe, SiC or SiO₂, and no other material's, passivant's or step's energy was checked. On SiO₂ on Si(001) (model 3): The disorder of so small a cell leaves a built-in field of about 0.5 V/nm in the film, in HSE06, which shifts its levels with depth."}, {"for": ["+1.5%: a dangling bond on Si, backed by two Si and one O, with Si"], "about": "Plane-wave PAW DFT, with waves that fade out about a cutoff of 510 eV and end at 561, the one k-point (¼, ¼, ¼) and 0.01 eV of Gaussian smearing. A learned potential proposed each route, and r²SCAN and HSE06 each relaxed its ends and its elastic band, unless a member's note says otherwise. The other hybrids are single points on HSE06's path, and the other functionals on r²SCAN's. Each member has its own lowest route, so the partner atoms can differ, as well as what the series changes. A route has a start and an end. Each is this route's own local minimum, with the reactants or the products side by side, and their lowest form can lie well under it. A site alone was relaxed once from the clean stack's structure, with no search for lower forms. Against 10 measured activation energies of H₂'s reaction with dangling bonds and of the H's loss, with zero-point terms, HSE06 was 0.35 eV off on average (16% of their size). That missed our marks, but beat predicting no change between like cases. The others' mean misses were: HISS 0.36 eV (17%), r²SCAN 0.39 eV (18%). At the Si and Ge of a channel, its barriers counted from H₂ in the gas were on average 0.33 eV too low (21%), and its energies to free an H atom 0.48 eV too high (18%). Some of the measured barriers count from H₂ dissolved in the oxide, which could move that first error by 0.1 eV (6%) either way. Those are all in Si, SiGe, SiC or SiO₂, and no other material's, passivant's or step's energy was checked. On SiO₂ on stretched Si(001): The disorder of so small a cell leaves a built-in field of about 0.5 V/nm in the film, in HSE06, which shifts its levels with depth."}], "members": [{"member": "-1.5%: a dangling bond on Si, backed by two Si and one O, with Si", "note": "In HSE06 and r²SCAN the H that is given off ends bonded to Si12, and not as a free atom.", "HSE06": 1.24, "HISS": 1.17, "LC-ωPBE": 1.13, "r²SCAN": 1.34, "r²SCAN+rVV10": 1.3, "RPBE": 1.48}, {"member": "0%: a dangling bond on Si, backed by two Si and one O, with Si", "note": "In HSE06 and r²SCAN the H that is given off ends bonded to Si12, and not as a free atom.", "HSE06": 1.2, "HISS": 1.13, "LC-ωPBE": 1.09, "r²SCAN": 1.3, "r²SCAN+rVV10": 1.27, "RPBE": 1.44}, {"member": "+1.5%: a dangling bond on Si, backed by two Si and one O, with Si", "note": "In HSE06 and r²SCAN the H that is given off ends bonded to Si12, and not as a free atom.", "HSE06": 1.17, "HISS": 1.09, "LC-ωPBE": 1.06, "r²SCAN": 1.27, "r²SCAN+rVV10": 1.24, "RPBE": 1.41}], "agreement": {"margin": 0.05, "all methods": {"on_each_member's_sign": {"agree": 3, "disagree": 0}, "on_each_pair's_order": {"agree": 1, "disagree": 0, "too_close_to_tell": 2}}, "HISS against HSE06": {"on_each_member's_sign": {"agree": 3, "disagree": 0}, "on_each_pair's_order": {"agree": 1, "disagree": 0, "too_close_to_tell": 2}, "mean_difference": -0.0733, "mean_absolute_difference_as_percent_of_the_mean_size": 6.1, "mean_absolute_difference_in_changes_between_members_as_percent_of_their_mean_size": null}, "LC-ωPBE against HSE06": {"on_each_member's_sign": {"agree": 3, "disagree": 0}, "on_each_pair's_order": {"agree": 1, "disagree": 0, "too_close_to_tell": 2}, "mean_difference": -0.11, "mean_absolute_difference_as_percent_of_the_mean_size": 9.1, "mean_absolute_difference_in_changes_between_members_as_percent_of_their_mean_size": null}, "r²SCAN against HSE06": {"on_each_member's_sign": {"agree": 3, "disagree": 0}, "on_each_pair's_order": {"agree": 1, "disagree": 0, "too_close_to_tell": 2}, "mean_difference": 0.1, "mean_absolute_difference_as_percent_of_the_mean_size": 8.3, "mean_absolute_difference_in_changes_between_members_as_percent_of_their_mean_size": null}, "r²SCAN+rVV10 against HSE06": {"on_each_member's_sign": {"agree": 3, "disagree": 0}, "on_each_pair's_order": {"agree": 1, "disagree": 0, "too_close_to_tell": 2}, "mean_difference": 0.0667, "mean_absolute_difference_as_percent_of_the_mean_size": 5.5, "mean_absolute_difference_in_changes_between_members_as_percent_of_their_mean_size": null}, "RPBE against HSE06": {"on_each_member's_sign": {"agree": 3, "disagree": 0}, "on_each_pair's_order": {"agree": 1, "disagree": 0, "too_close_to_tell": 2}, "mean_difference": 0.24, "mean_absolute_difference_as_percent_of_the_mean_size": 19.9, "mean_absolute_difference_in_changes_between_members_as_percent_of_their_mean_size": null}}}]}